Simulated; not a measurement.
{"formula": "Fe2NbSn", "space_group": "Fm-3m", "property": "magnetic moments under pressure", "method": {"name": "r²SCAN, from cells of slightly less and more volume with the shape and atoms relaxed, at 0 K", "program": "dft", "known_error": "In our tests of r²SCAN on three strongly magnetic metals, the net moment's fall with pressure was within 12% of the measured one in two of them, but three times too small in YFe₂, and in 29 crystals whose d ln m/d ln V was 1 or more, another meta-GGA found no magnetic order in half, and typically differed by a factor of two in the rest."}, "notes": ["The values leave out spin–orbit coupling.", "The remaining notes are on the crystal's structure and ground state.", "r²SCAN puts the magnetic metals Cr, Fe and Co too low in energy beside many of their compounds, so one that has been made can seem unstable, most of all where that element is among its competing phases.", "r²SCAN can give a metal moments that are too large, or that the real one lacks, and can choose the wrong order."], "caution": "The crystal's structure or ground state is in some doubt; see the notes after the results.", "values": {"log_moment_slope_with_log_volume": 1.92, "hydrostatic_bulk_modulus_GPa": 150}, "structure": {"cell": {"a": 6.205}, "sites": [["Fe", "8c", 0.25, 0.25, 0.25], ["Nb", "4a", 0, 0, 0], ["Sn", "4b", 0.5, 0.5, 0.5]], "relaxed_in": "r²SCAN", "starting_structure": "a calculated one from the Alexandria database"}, "ground_state": {"method": "r²SCAN", "program": "dft", "energy_above_hull_meV_per_atom": 66, "magnetic_order": "antiferromagnetic"}, "notes_on_the_results": {"notes": ["With 2% less and more volume (steps of 0.02 in ln V), and the shape and atoms relaxed, in the same magnetic order, the pressure changes by +3.15 and −2.83 GPa, which is a bulk modulus of 150 GPa.", "The integral of the spin density's size, which is 1.22 μB per atom, changes by −3.83% when squeezed and by +3.85% when stretched, so d ln m/d ln V is 1.92.", "The remaining notes are on the crystal's structure and ground state.", "In its magnetic order, a distortion strains the crystal by up to 1.7%, which is averaged out in the structure that is given."]}, "run_times": {"this_property": ["r²SCAN relaxation in a fixed cell, 7 runs (8 atoms, 720 k-points, spin-polarised, 1 step): 9 to 22 s each on 16 vCPUs, summing to 90 s."]}}